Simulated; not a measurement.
{"formula": "Fe4RuIr3", "space_group": "I4/mmm", "property": "Mössbauer parameters", "of": {"nucleus": "99Ru"}, "method": {"name": "r²SCAN", "program": "dft", "known_error": "In our tests its isomer shifts missed 11 measured ones by 0.06 mm/s on average, of a range of 1.9."}, "notes": ["The parameters are for atoms at rest. Velocities are for the γ ray of 89.4 keV. The coupling is eQVzz, for the excited level's tabulated quadrupole moment Q of +231 mb (Stone, IAEA, INDC(NDS)-0833, 2021).", "The hyperfine field rests on the calculated magnetic order, leaves out its orbital and dipolar parts, which can be as large, and isn't given as a value. In our tests on two oxides, with parallel spins, it was 0.9 and 2.9 times the measured one.", "The isomer shift is against Ru metal, from the density at the nucleus by a straight line that is fitted to the measured shifts of 11 sites. Four of those are complex ions, which we calculated in salts of our own choice. We haven't compared this nucleus's calculated couplings with measured ones.", "Spin–orbit coupling is left out, which can move the gradients at and beside Ir. In our tests it moved some heavy elements' by next to nothing, and Bi's in Bi₂Se₃ by over half.", "The gradients are those of the magnetic state, whose order, uneven filling of the orbitals or slight distortion can give a site a gradient or an asymmetry that the structure's symmetry forbids.", "The remaining notes are on the crystal's structure and ground state.", "r²SCAN puts the magnetic metals Cr, Fe and Co too low in energy beside many of their compounds, so one that has been made can seem unstable, most of all where that element is among its competing phases.", "r²SCAN can give a metal moments that are too large, or that the real one lacks, and can choose the wrong order."], "caution": "The crystal's structure or ground state is in some doubt; see the notes after the results.", "structure": {"cell": {"a": 4.215, "c": 11.933}, "sites": [["Fe", "8g", 0, 0.5, 0.1236], ["Ru", "2a", 0, 0, 0], ["Ir", "2b", 0, 0, 0.5], ["Ir", "4e", 0, 0, 0.25]], "relaxed_in": "r²SCAN", "starting_structure": "a calculated one from the Alexandria database"}, "values": {"sites": {"Ru": {"isomer_shift_mm_per_s": -0.24, "quadrupole_coupling_mm_per_s": 0.01, "Vzz_1e21_V_per_m2": 0.093, "asymmetry": 0, "Vzz_axis": "along c", "contact_hyperfine_field_T": null}}}, "ground_state": {"method": "r²SCAN", "program": "dft", "energy_above_hull_meV_per_atom": 7, "magnetic_order": "antiferromagnetic"}, "notes_on_the_results": {"notes": ["At Ru the calculation gives a contact hyperfine field of zero.", "By Löwdin's projections, Ru's d orbitals hold 7.52 electrons, and dxy + dx²−y² − (dxz + dyz)/2 − dz² is 0.00, with z along the axis of Vzz. These counts move charge from anions to cations, so they compare only between sites with like neighbours, and to about 0.03 electron. A positive imbalance makes Vzz more positive, but uneven p orbitals, which aren't counted, often outweigh it.", "The remaining notes are on the crystal's structure and ground state.", "The crystal's relaxation moved far from the starting structure."]}, "run_times": {"this_property": ["r²SCAN single point with electric field gradients, 2 runs (16 atoms, spin-polarised): 23 s (432 k-points) and 34 s (968 k-points) on 16 vCPUs (Intel Xeon).", "r²SCAN single point (16 atoms, 432 k-points, spin-polarised): 37 s on 16 vCPUs (Intel Xeon).", "Together these used 25 vCPU-minutes."]}}